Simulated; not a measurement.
{"formula": "YPS", "space_group": "Pnma", "property": "point defect", "of": {"defect": "Cl on S's site", "site": ["S", "4c", 0.4867, 0.25, 0.6888]}, "method": {"name": "r²SCAN supercell at one k-point, searched from several starting structures in PBEsol, corrected for its size, and set against HSE06's band edges", "program": "VASP 6.6.1, with our DFT code for the band edges and the permittivity, and pydefect 0.10.1 for the correction"}, "notes": ["Only the nearest neighbours are listed, so longer bonds may be left out."], "caution": "Some of these results are doubtful; see the notes after them.", "structure": {"cell": {"a": 5.378, "b": 5.335, "c": 16.744}, "sites": [["Y", "4c", 0.0124, 0.25, 0.147], ["Y", "4c", 0.4855, 0.25, 0.8619], ["P", "8d", 0.2043, 0.5386, 0.9972], ["S", "4c", 0.0089, 0.25, 0.3162], ["S", "4c", 0.4867, 0.25, 0.6888]], "relaxed_in": "r²SCAN", "starting_structure": "a calculated one from the Materials Project"}, "values": {"host_band_gap_eV": 0.9, "stable_charges": [1, 0], "transition_levels": [{"charges": "+1/0", "above_valence_band_eV": 0.89, "below_conduction_band_eV": 0.02, "kind": "shallow donor"}], "formation_energy_with_fermi_level_at_valence_band_top_eV": {"+1": -0.57, "0": 0.32}, "formation_energy_with_fermi_level_in_mid_gap_eV": -0.12, "growth_for_these_energies": {"favours_the_defect": "most", "chemical_potentials_from_elements_at_0_K_eV": {"Cl": -2.27, "S": -1.67}, "in_equilibrium_with": ["solid YP₅ from the Materials Project", "solid YP from the Materials Project", "solid YCl₃ from the Materials Project"]}}, "ground_state": {"method": "r²SCAN", "program": "our DFT code", "energy_above_hull_meV_per_atom": 0, "magnetic_order": "none"}, "notes_on_the_results": {"notes": ["Charges from +1 to −1 were calculated, in a supercell of 96 atoms whose images lie 10.8 Å apart. There, at one mean-value k-point, away from Γ, VASP relaxed twelve defect structures with PBEsol, and then, with r²SCAN, the best at each charge that the defect held. A relaxation stops, often at its first step in the second functional, once it is predicted to gain under 4 meV more in the first or 8 meV in the second, and that gain is counted. One that runs out of steps may have up to 50 meV left. The size correction (after Kumagai and Oba) uses a static permittivity of 15.5 to 19.5 by axis, from our DFT code's perturbation theory with r²SCAN. That functional gives this crystal a direct gap of only 0.55 eV, so the permittivity is a rough one, from a coarse k-mesh that avoids the points of high symmetry. Of two sites it is on the one that is lowest at a charge of +1, by 0.06 eV in PBEsol. Its other charges were started only there, and on another site its levels may differ.", "Aligned by the mean electrostatic potential, HSE06's valence-band top lies 0.25 eV below r²SCAN's, and its conduction-band bottom 0.13 eV above r²SCAN's, whose gap is 0.52 eV with the supercell's settings. Unless it is said below, a deep level stays put while those edges move, so its depth changes by that edge's shift.", "The level (+1/0) is shallow: no deeper state of its electron was found by a search that began in PBEsol, and a hydrogen-like model with a calculated band mass of 0.34 free-electron masses binds it by roughly 0.015 eV.", "At a charge of +1, it has 5 Y at 2.83 to 3.06 Å and 4 S at 3.36 to 3.39 Å, where S had 5 Y at 2.76 to 2.90 Å and 4 S at 3.38 to 3.42 Å.", "At a charge of −1 the extra electrons spread widely from each of the search's usual starting structures that settled in PBEsol, whose conduction band lies too low. So four distorted starting structures were relaxed again at a k-point where that band lies 0.31 eV higher. The lowest structure that kept those electrons localised was relaxed in r²SCAN at the usual k-point, and kept them there too.", "These further numbers aren't settled. A state at a charge of 0 isn't counted, since some of the charge is in a band. If it is counted, then by r²SCAN's own states, at +1, 0 and −1, (+1/0) lies 0.42 eV inside the conduction band. A carrier in a wide orbital is counted from its band edge there, and moves with it from r²SCAN to HSE06. The energy of so spread an electron depends on the cell. At its one k-point, the perfect crystal's lowest empty level lies 0.60 eV above the conduction-band bottom.", "With the Fermi level at the valence-band top, the formation energy is 2.31 eV at a charge of −1. By these runs that charge is never stable, and in a larger cell the defect may not keep it.", "Cl₂ is taken as no richer than at 1000 K and 1 bar, and all else is at 0 K. With the Fermi level less than 0.57 eV above the valence-band top its energy is below zero, so it would form until it had pushed the Fermi level back.", "The remaining notes are on the crystal's structure and ground state.", "At its size, the gap in r²SCAN is typically 20 to 40% too narrow, by our tests, and can be under half the real one."], "on_the_method": {"known_error": "Twenty donors' levels were 0.15 eV from measured ones on average, but the seven deeper than 0.1 eV were 0.4 off and the worst 1.4; formation energies were 0.5 eV off for Schottky and Frenkel pairs, nearly all in halides, and a like calculation of neutral oxygen vacancies was 0.8 eV off."}}, "run_times": {"this_property": ["Our DFT code, r²SCAN single point (24 atoms, 18 k-points): 8 s on 4 vCPUs (AMD EPYC 9R45).", "Our DFT code, HSE06 single point with band energies (24 atoms, 36 k-points, bands at 3 k-points): 4.9 min on 32 vCPUs (Intel Xeon).", "Our DFT code, r²SCAN single point with band energies (24 atoms, 36 k-points, bands at 4 k-points): 21 s on 4 vCPUs (Intel Xeon).", "Our DFT code, r²SCAN DFPT permittivity and Born charges with their ground state (24 atoms, 18 k-points): 3.3 min on 16 vCPUs (Intel Xeon).", "Our DFT code, r²SCAN DFPT Γ-point phonons with their ground state (24 atoms, 18 k-points): 28 min on 16 vCPUs (Intel Xeon).", "pydefect, finite-size charge corrections, 18 runs: 2 to 5 s each on 4 vCPUs (AMD EPYC), summing to 57 s.", "Its runs, timed or not, include those on the perfect crystal, and any on an element, but not those behind its hull of competing phases."]}}